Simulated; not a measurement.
{"material": "amorphous Zr₀.₉Hf₀.₁O₂ on SiGe", "family": "amorphous insulators on silicon, germanium and other cubic channels", "design": {"channel": "SiGe", "host": "Zr", "guest": "Hf", "share": 0.1, "nitrogen": 0}, "what": "one cell of amorphous Zr₀.₉Hf₀.₁O₂", "formula": "Hf3Zr30O66", "method": "Quenched from the melt with the learned potential PET-MAD, which also gave the vibrations, and relaxed with its cell in r²SCAN (our DFT code). The gap with vibrations is from one snapshot, so its difference from the gap at rest is noisy. A gap is at Γ. It passes over one filled level for every 20 anions, and up to as many empty ones that are spread over fewer than ten atoms. The optical permittivity is from r²SCAN in VASP.", "check_against_measurements": {"summary": "This method failed its check, against internal photoemission from one group on 12 channels and photoemission from seven groups on silicon. Between channels, a change in the insulator's conduction edge over the channel's valence edge was 0.68 eV off (root mean square), where 0.5 was allowed and predicting no change gives 0.70. A change of insulator was 0.69 eV off for electrons, against 0.64, and 0.87 for holes, against 0.92. Without silica, both were about twice as far off as predicting no change. Against internal photoemission, the conduction edges of insulators other than silica lay 0.5 eV too low on silicon, on average, and 0.5 eV too high on germanium. Barriers for holes were 0.7 eV too high on average, and Al₂O₃'s and HfO₂'s on silicon 0.9 to 2.3 eV too high. Nine of the alloy channels weren't compared, SiGe among them. The channel's gap, which the barrier for electrons subtracts, is unchecked, as are the density, the permittivity and the bonds.", "properties": {}}, "caveats": ["By our own rule, a cell is partly crystallised if its cations' strongest Bragg peak is over half a perfect crystal's. Glassy ones have 0.15 to 0.4 of it, and some lie between.", "The hybrid's gaps of these glasses can miss those of real films by about 2 eV either way. Silica's is 9.9 eV against a measured 8.9 (Afanas'ev and Stesmans, 2000)."], "quench_ps": 13.8, "partly_crystallised": false, "density_g_cm3": 5.664, "optical_permittivity_zz": 4.465, "gap_ev": {"r2scan": 4.305, "hse06": 5.372, "dielectric_dependent_pbe0": 5.893, "dielectric_dependent_pbe0_with_vibrations": 5.587}, "cations": {"Hf": {"anions_around": 6.333, "median_bond_angstrom": 2.075}, "Zr": {"anions_around": 6.633, "median_bond_angstrom": 2.136}}, "largest_force_left_ev_angstrom": 0.038, "structure_from_learned_potential": {"lattice_angstrom": [[10.84, 0.0, 0.0], [0.0, 10.84, 0.0], [0.0, 0.0, 10.84]], "sites_fractional": [["O", 0.6319, 0.3408, 0.2943], ["Zr", 0.4072, 0.2514, 0.9437], ["Zr", 0.0286, 0.9258, 0.2513], ["Zr", 0.6271, 0.5063, 0.7325], ["O", 0.4615, 0.6817, 0.0489], ["O", 0.4067, 0.4433, 0.0036], ["O", 0.0033, 0.0047, 0.4286], ["Zr", 0.3417, 0.9164, 0.0684], ["Zr", 0.3888, 0.9204, 0.7418], ["Zr", 0.3238, 0.3739, 0.217], ["O", 0.364, 0.6733, 0.4191], ["O", 0.2625, 0.2721, 0.0805], ["Zr", 0.1251, 0.9196, 0.5651], ["Zr", 0.632, 0.006, 0.0009], ["O", 0.0616, 0.3228, 0.709], ["O", 0.2106, 0.531, 0.1682], ["O", 0.4835, 0.0235, 0.1298], ["O", 0.294, 0.795, 0.6146], ["Zr", 0.7526, 0.3366, 0.4298], ["O", 0.2178, 0.5919, 0.7603], ["Zr", 0.8658, 0.9511, 0.7972], ["Hf", 0.0402, 0.737, 0.009], ["O", 0.9265, 0.8643, 0.0954], ["O", 0.2814, 0.2807, 0.8191], ["O", 0.7888, 0.6353, 0.5003], ["O", 0.4542, 0.6293, 0.8053], ["O", 0.0437, 0.1304, 0.9062], ["O", 0.3652, 0.8153, 0.2414], ["O", 0.8426, 0.3094, 0.8909], ["Zr", 0.85, 0.4989, 0.9675], ["O", 0.9937, 0.0337, 0.6677], ["O", 0.6807, 0.6882, 0.7438], ["Zr", 0.6149, 0.7253, 0.9235], ["O", 0.2083, 0.21, 0.5643], ["O", 0.7048, 0.1218, 0.1392], ["O", 0.1941, 0.9944, 0.1668], ["O", 0.6503, 0.5205, 0.9368], ["Zr", 0.3267, 0.5975, 0.9339], ["O", 0.0128, 0.3175, 0.0858], ["O", 0.2687, 0.4644, 0.54], ["O", 0.0222, 0.7594, 0.6128], ["O", 0.2768, 0.9911, 0.4725], ["Zr", 0.1172, 0.3707, 0.5119], ["O", 0.536, 0.5771, 0.5858], ["O", 0.1575, 0.3401, 0.3223], ["O", 0.7352, 0.1486, 0.4003], ["Zr", 0.5658, 0.1559, 0.2683], ["O", 0.4954, 0.0313, 0.3968], ["O", 0.5285, 0.3519, 0.7921], ["Hf", 0.3758, 0.1564, 0.4945], ["O", 0.5519, 0.1346, 0.8894], ["O", 0.7726, 0.3782, 0.0974], ["Zr", 0.6733, 0.7592, 0.5683], ["O", 0.6747, 0.5982, 0.1984], ["O", 0.645, 0.8284, 0.1033], ["O", 0.455, 0.5108, 0.2421], ["O", 0.466, 0.884, 0.9111], ["O", 0.1194, 0.7727, 0.1754], ["O", 0.8899, 0.7946, 0.3234], ["Zr", 0.5944, 0.4379, 0.1169], ["O", 0.9397, 0.5958, 0.1347], ["O", 0.8006, 0.6863, 0.9789], ["O", 0.7721, 0.147, 0.6935], ["O", 0.4997, 0.2744, 0.1203], ["O", 0.2295, 0.7634, 0.9692], ["Zr", 0.8802, 0.3261, 0.7119], ["Zr", 0.5895, 0.2033, 0.7008], ["Zr", 0.8563, 0.2033, 0.0541], ["Zr", 0.4135, 0.8644, 0.4444], ["O", 0.7875, 0.9083, 0.6076], ["Zr", 0.1349, 0.1427, 0.065], ["O", 0.0353, 0.5691, 0.9241], ["O", 0.588, 0.7817, 0.3878], ["Zr", 0.5133, 0.6874, 0.2415], ["O", 0.9172, 0.2572, 0.5261], ["Zr", 0.0312, 0.6155, 0.7396], ["O", 0.1249, 0.8041, 0.403], ["Zr", 0.3531, 0.6089, 0.6123], ["O", 0.2158, 0.9856, 0.7234], ["O", 0.0062, 0.5164, 0.5836], ["Zr", 0.1576, 0.1661, 0.7594], ["O", 0.5122, 0.8582, 0.6101], ["O", 0.6956, 0.8886, 0.859], ["O", 0.2922, 0.0685, 0.9566], ["O", 0.9812, 0.8089, 0.8428], ["O", 0.5323, 0.2493, 0.5341], ["O", 0.8541, 0.5125, 0.7739], ["Zr", 0.9623, 0.6732, 0.4573], ["O", 0.8117, 0.0621, 0.9385], ["O", 0.3888, 0.2374, 0.3287], ["O", 0.8917, 0.417, 0.3423], ["Zr", 0.7999, 0.7387, 0.1667], ["Zr", 0.0265, 0.444, 0.2204], ["Hf", 0.2185, 0.677, 0.2941], ["O", 0.7167, 0.3791, 0.6194], ["O", 0.9765, 0.0951, 0.1671], ["O", 0.438, 0.0851, 0.6733], ["O", 0.0862, 0.5673, 0.368], ["Zr", 0.8585, 0.0736, 0.5232]]}, "structure_after_r2scan": {"lattice_angstrom": [[10.836, -0.158, -0.061], [-0.158, 10.832, 0.385], [-0.061, 0.385, 10.827]], "sites_fractional": [["O", 0.6265, 0.3458, 0.2946], ["Zr", 0.4066, 0.2617, 0.9354], ["Zr", 0.0343, 0.9189, 0.2528], ["Zr", 0.653, 0.5114, 0.7208], ["O", 0.4849, 0.658, 0.0425], ["O", 0.404, 0.4489, 0.9766], ["O", 0.0045, 0.9906, 0.4257], ["Zr", 0.3339, 0.931, 0.0597], ["Zr", 0.3944, 0.8915, 0.7356], ["Zr", 0.3125, 0.3696, 0.219], ["O", 0.3675, 0.6684, 0.4135], ["O", 0.2544, 0.2777, 0.0747], ["Zr", 0.1256, 0.9037, 0.5647], ["Zr", 0.6272, 0.0068, 0.0082], ["O", 0.0711, 0.2891, 0.7158], ["O", 0.1988, 0.5291, 0.1694], ["O", 0.4711, 0.0335, 0.1252], ["O", 0.2786, 0.7816, 0.6044], ["Zr", 0.739, 0.3304, 0.4373], ["O", 0.2184, 0.5805, 0.7648], ["Zr", 0.8843, 0.9832, 0.8245], ["Hf", 0.0398, 0.7421, 0.0045], ["O", 0.9292, 0.8654, 0.0931], ["O", 0.2991, 0.275, 0.7938], ["O", 0.7618, 0.6165, 0.5356], ["O", 0.4325, 0.6935, 0.7989], ["O", 0.0372, 0.1008, 0.9008], ["O", 0.3688, 0.8105, 0.2212], ["O", 0.8572, 0.3165, 0.8992], ["Zr", 0.8482, 0.5033, 0.9683], ["O", 0.0047, 0.0253, 0.6638], ["O", 0.6704, 0.703, 0.7381], ["Zr", 0.6203, 0.7346, 0.9129], ["O", 0.2244, 0.1992, 0.5715], ["O", 0.6933, 0.1204, 0.1504], ["O", 0.1909, 0.0045, 0.1645], ["O", 0.6521, 0.5262, 0.9228], ["Zr", 0.3247, 0.6113, 0.9293], ["O", 0.0034, 0.3232, 0.1025], ["O", 0.2636, 0.4623, 0.5466], ["O", 0.0154, 0.7377, 0.5875], ["O", 0.2825, 0.9959, 0.4892], ["Zr", 0.1238, 0.35, 0.5251], ["O", 0.5252, 0.5679, 0.6], ["O", 0.1483, 0.3364, 0.3316], ["O", 0.7434, 0.153, 0.3985], ["Zr", 0.5603, 0.1658, 0.2663], ["O", 0.4902, 0.0324, 0.3926], ["O", 0.5464, 0.3551, 0.7831], ["Hf", 0.3921, 0.1499, 0.5061], ["O", 0.5538, 0.1464, 0.8978], ["O", 0.7587, 0.3842, 0.0965], ["Zr", 0.6663, 0.7755, 0.5553], ["O", 0.6729, 0.5957, 0.2068], ["O", 0.6444, 0.8287, 0.1102], ["O", 0.4416, 0.5095, 0.2362], ["O", 0.4674, 0.8966, 0.9192], ["O", 0.1204, 0.7739, 0.1711], ["O", 0.8971, 0.7679, 0.3275], ["Zr", 0.5792, 0.4574, 0.1057], ["O", 0.9388, 0.5957, 0.1316], ["O", 0.7993, 0.6918, 0.9794], ["O", 0.7932, 0.1416, 0.7091], ["O", 0.491, 0.2874, 0.12], ["O", 0.2326, 0.7698, 0.9682], ["Zr", 0.8962, 0.3283, 0.7162], ["Zr", 0.6057, 0.2015, 0.7127], ["Zr", 0.8419, 0.2127, 0.0713], ["Zr", 0.3898, 0.8662, 0.4249], ["O", 0.7759, 0.9196, 0.578], ["Zr", 0.1211, 0.1494, 0.0623], ["O", 0.0337, 0.578, 0.9239], ["O", 0.5866, 0.7845, 0.3784], ["Zr", 0.5153, 0.6886, 0.2413], ["O", 0.9238, 0.2631, 0.523], ["Zr", 0.0352, 0.6125, 0.7356], ["O", 0.1708, 0.8263, 0.3861], ["Zr", 0.3501, 0.6059, 0.6098], ["O", 0.224, 0.9597, 0.7282], ["O", 0.0015, 0.488, 0.6026], ["Zr", 0.1782, 0.1383, 0.7656], ["O", 0.4974, 0.8463, 0.5885], ["O", 0.7052, 0.9053, 0.8628], ["O", 0.2758, 0.0841, 0.9464], ["O", 0.9868, 0.8236, 0.8402], ["O", 0.5579, 0.2432, 0.5322], ["O", 0.8568, 0.521, 0.7735], ["Zr", 0.9257, 0.6216, 0.4568], ["O", 0.8055, 0.0749, 0.9614], ["O", 0.3851, 0.2423, 0.3384], ["O", 0.876, 0.4567, 0.3602], ["Zr", 0.8012, 0.7354, 0.1646], ["Zr", 0.0212, 0.4487, 0.2325], ["Hf", 0.2179, 0.6734, 0.2922], ["O", 0.7294, 0.3696, 0.6266], ["O", 0.9713, 0.0926, 0.1705], ["O", 0.4591, 0.0704, 0.681], ["O", 0.0865, 0.569, 0.3758], ["Zr", 0.8736, 0.0735, 0.5204]]}, "run_times": ["r²SCAN and HSE06 on the channel's crystal in our DFT code (8 atoms): 40 s on 16 vCPUs (AMD EPYC).", "melt, quench and vibrations of the glass with PET-MAD, 6 runs (99 atoms): 2,124 to 2,845 s each on 4 vCPUs (AMD EPYC).", "r²SCAN relaxation of the glass in our DFT code, 6 runs (99 atoms): 138 to 307 s each on 16 vCPUs (AMD EPYC).", "levels of the glass in our DFT code, once with HSE06 and twice with dielectric-dependent PBE0, 6 runs (99 atoms): 221 to 571 s each on 16 vCPUs (AMD EPYC, Intel Xeon).", "melt and quench of the insulator on the channel with PET-MAD, 10 runs (221 atoms): 584 to 1,356 s each on 16 vCPUs (AMD EPYC, Intel Xeon).", "r²SCAN relaxation of the stack in our DFT code, 10 runs (221 atoms): 217 to 751 s each on 16 vCPUs (AMD EPYC, Intel Xeon)."]}